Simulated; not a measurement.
{"material": "amorphous Ge₄₀Sb₁₄Te₄₆", "family": "selector and phase-change alloys", "design": {"base": "Te", "second": "Ge", "second_percent": 40, "third": "Sb", "third_percent": 14, "fourth": null, "fourth_percent": 0}, "nominal_atomic_percent": {"Ge": 40.0, "Sb": 14.0, "Te": 46.0}, "method": "One cell of this glass, which learned potentials quenched from the melt and DFT then relaxed. One cell's values scatter about the glass's. The melts were cooled under a load, which was chosen to bring six trial glasses near their measured densities. So fast a quench leaves more disorder than a real glass has, and the composition may really crystallise or unmix. VASP then calculated the cells in r²SCAN+rVV10 at one k-point, without spin. A cell counts as relaxed if no force is over 0.15 eV/Å. A learned potential proposes how the ions follow a strain or a field, and directions in which it slides are pinned. That can leave one cell's modulus a fifth too high. The moduli are Voigt's averages, an upper bound. Neighbours are counted within 0.4 Å of the sum of their covalent radii but not across four-membered rings, and their means are over the atoms. The mean bond length averages each kind of bond's median. The formation energy is from the elements' crystals and molecules, whose runs had their own cutoff and k-meshes, with no correction. The electrons' responses are plain r²SCAN's. The spectrum is of independent electrons on a finer mesh, with the empty bands raised by HSE06's shift. Tauc's line is fitted where α is 100,000 to 400,000 per cm. The index is at 1550 nm, from that spectrum alone. The index leaves out the defects' absorption, below the Tauc gap or under 0.25 eV in r²SCAN. A nearly gapless cell's index can be a fifth from the others'.", "check_against_measurements": {"summary": "Against measurements on chalcogenide films and glasses, this method's mean error, and its root-mean-square error in a change, were: density 3% low and 4% (32 cases, and 1 with no value); Young's modulus 14% low and 20% (32 cases); index 7% high and 11% (18 cases); dielectric constant κ 4% high and 24% (8 cases, and 2 with no value); Tauc gap 22% low and 29% (27 cases). Over amorphous materials of all sorts, they were 1% high and 2% for 50 bond lengths, and 1% high and 13% for 53 coordination numbers. Between like materials the Tauc gap did no better than predicting no change. There were too few cases to judge dielectric constant κ. No formation energy or thermal conductivity was compared.", "properties": {"density": {"bar": "met", "least_change_taken_as_resolved": "10%"}, "Young's modulus": {"bar": "missed, with an error in a change of 20%, against a bar of 13% and 44% for predicting no change", "least_change_taken_as_resolved": "22%"}, "refractive index": {"bar": "missed, with an error in a change of 11%, against a bar of 3.5% and 22% for predicting no change", "least_change_taken_as_resolved": "13%"}, "mean bond length": {"bar": "missed, with an error in a change of 2.7% among films, against a bar of 2% and 22% for predicting no change", "least_change_taken_as_resolved": "4%"}, "mean coordination number": {"bar": "missed, with an error in a change of 13% (15% among films), against a bar of 10% and 69% for predicting no change", "least_change_taken_as_resolved": "17%"}}, "failed": {"Tauc gap, between like materials": "an error in a change of 29%, against a bar of 9% and 24% for predicting no change"}}, "atoms_in_the_cell": {"Ge": 40, "Sb": 14, "Te": 46}, "density_g_per_cm3": 5.569, "youngs_modulus_gpa": 27.986, "mean_coordination": 3.0, "mean_bond_length_angstrom": 2.688, "formation_energy_ev_per_atom": 0.065, "bulk_modulus_gpa": 22.263, "shear_modulus_gpa": 10.843, "failures": [], "structure_from_the_learned_potential": {"cubic_cell_side_angstrom": 14.603, "positions_angstrom": {"Ge": [[11.592, 12.366, 14.416], [7.904, 4.709, 10.988], [11.845, 2.655, 6.37], [0.468, 6.195, 3.606], [3.975, 0.501, 3.262], [1.57, 5.693, 1.401], [14.028, 9.711, 12.321], [6.217, 14.497, 8.554], [5.874, 14.149, 10.956], [0.002, 1.493, 12.694], [4.361, 7.558, 9.639], [4.156, 12.288, 6.362], [7.091, 12.11, 14.398], [9.552, 7.696, 12.557], [12.31, 13.689, 3.585], [6.854, 2.193, 9.115], [9.44, 11.051, 14.334], [1.0, 3.929, 6.722], [9.232, 8.833, 5.121], [6.658, 4.762, 13.193], [4.048, 14.508, 7.365], [6.401, 12.245, 5.319], [6.996, 9.891, 4.774], [4.216, 12.725, 12.033], [13.89, 2.595, 3.597], [1.125, 6.944, 14.0], [13.398, 1.372, 0.252], [12.936, 6.759, 4.89], [13.091, 12.026, 12.424], [8.909, 6.334, 5.201], [9.141, 6.731, 1.371], [6.314, 14.339, 3.916], [6.94, 4.595, 8.662], [10.866, 12.457, 6.825], [1.298, 7.576, 7.319], [6.553, 10.761, 9.92], [9.464, 9.304, 1.552], [3.402, 8.001, 13.59], [10.855, 10.048, 3.503], [3.594, 8.725, 3.427]], "Sb": [[7.873, 3.02, 3.082], [14.537, 5.271, 12.348], [14.545, 9.828, 8.196], [12.836, 9.561, 5.746], [2.151, 12.288, 10.308], [6.4, 1.103, 14.369], [11.282, 4.352, 13.159], [12.996, 8.395, 10.189], [2.021, 3.302, 12.688], [0.893, 6.943, 10.169], [3.824, 11.192, 2.394], [2.03, 3.121, 0.977], [13.162, 14.557, 9.047], [14.215, 8.941, 0.291]], "Te": [[4.202, 5.948, 11.826], [9.114, 2.445, 10.393], [6.952, 8.181, 9.279], [2.261, 12.159, 4.604], [7.314, 7.31, 13.831], [13.735, 5.777, 7.279], [11.401, 7.019, 14.33], [0.091, 0.332, 2.319], [10.499, 9.244, 7.347], [0.593, 13.544, 12.783], [9.188, 4.69, 7.238], [9.787, 12.376, 4.269], [4.002, 6.638, 1.874], [12.961, 11.593, 1.882], [14.444, 1.625, 6.206], [13.101, 3.898, 0.864], [12.877, 2.142, 10.854], [1.953, 10.692, 0.321], [3.748, 1.778, 5.633], [10.943, 5.441, 3.746], [8.009, 13.876, 12.434], [8.916, 3.557, 14.472], [1.966, 9.254, 11.503], [6.895, 9.785, 2.17], [7.745, 12.656, 7.515], [10.076, 6.125, 10.591], [2.621, 3.778, 8.79], [5.077, 2.735, 2.019], [5.192, 2.091, 11.203], [4.596, 5.532, 7.736], [4.976, 8.455, 5.624], [13.45, 12.721, 5.848], [5.436, 10.473, 12.472], [11.707, 12.463, 10.265], [11.333, 1.718, 3.883], [3.95, 14.11, 14.26], [2.383, 4.82, 4.738], [3.977, 10.78, 8.52], [1.075, 8.681, 4.2], [10.73, 0.574, 7.706], [11.036, 0.32, 14.574], [2.195, 0.264, 9.141], [7.869, 14.199, 1.755], [9.68, 10.151, 11.857], [6.853, 5.559, 3.827], [7.687, 1.413, 5.417]]}}, "structure_relaxed_by_dft": {"cubic_cell_side_angstrom": 14.62, "positions_angstrom": {"Ge": [[11.654, 12.333, 14.512], [7.823, 4.747, 11.048], [11.795, 2.684, 6.378], [0.436, 6.143, 3.6], [3.971, 0.486, 3.2], [1.588, 5.584, 1.432], [14.007, 9.679, 12.382], [6.271, 14.526, 8.468], [5.908, 14.041, 10.867], [14.58, 1.491, 12.688], [4.373, 7.649, 9.628], [4.136, 12.341, 6.245], [7.109, 12.13, 14.424], [9.492, 7.765, 12.696], [12.459, 13.638, 3.622], [6.848, 2.208, 9.149], [9.461, 11.1, 14.493], [1.029, 3.998, 6.78], [9.314, 8.837, 5.184], [6.57, 4.754, 13.279], [4.07, 14.548, 7.282], [6.406, 12.199, 5.263], [7.016, 9.827, 4.855], [4.199, 12.724, 12.008], [13.799, 2.69, 3.596], [1.191, 6.887, 14.066], [13.383, 1.436, 0.226], [12.967, 6.854, 4.944], [13.076, 11.995, 12.457], [8.911, 6.37, 5.287], [9.149, 6.679, 1.429], [6.291, 14.284, 3.846], [6.918, 4.641, 8.667], [10.829, 12.438, 6.815], [1.33, 7.471, 7.634], [6.341, 10.897, 9.774], [9.54, 9.265, 1.588], [3.461, 7.966, 13.561], [11.016, 9.909, 3.514], [3.538, 8.742, 3.305]], "Sb": [[8.004, 3.035, 3.096], [14.487, 5.185, 12.513], [0.032, 9.774, 8.399], [12.971, 9.646, 5.982], [2.12, 12.331, 10.261], [6.437, 1.128, 14.272], [11.23, 4.432, 13.173], [12.989, 8.332, 10.277], [2.006, 3.248, 12.767], [0.895, 6.891, 10.382], [3.961, 11.179, 2.263], [2.158, 3.003, 1.014], [13.127, 14.578, 9.058], [14.383, 8.964, 0.36]], "Te": [[4.221, 5.941, 11.762], [9.111, 2.52, 10.42], [6.919, 8.331, 9.077], [2.329, 12.321, 4.367], [7.237, 7.329, 13.922], [13.723, 5.741, 7.409], [11.407, 7.092, 14.414], [0.169, 0.487, 2.246], [10.54, 9.284, 7.469], [0.542, 13.562, 12.772], [9.211, 4.696, 7.29], [9.948, 12.346, 4.182], [4.026, 6.595, 1.887], [13.082, 11.509, 1.934], [14.439, 1.71, 6.217], [12.98, 3.921, 0.89], [12.944, 2.231, 10.802], [2.052, 10.772, 0.217], [3.758, 1.805, 5.556], [10.947, 5.536, 3.787], [8.032, 13.854, 12.408], [8.916, 3.7, 14.587], [1.97, 9.325, 11.559], [6.952, 9.72, 2.235], [7.761, 12.61, 7.48], [9.97, 6.222, 10.695], [2.714, 3.8, 8.805], [5.167, 2.746, 1.941], [5.114, 1.939, 11.156], [4.6, 5.633, 7.691], [4.831, 8.504, 5.573], [13.505, 12.672, 5.974], [5.366, 10.412, 12.338], [11.66, 12.515, 10.331], [11.289, 1.641, 3.907], [3.967, 14.197, 14.198], [2.42, 4.914, 4.797], [3.811, 10.807, 8.381], [0.984, 8.736, 3.868], [10.707, 0.566, 7.698], [11.078, 0.264, 0.051], [2.113, 0.22, 8.969], [7.866, 14.159, 1.686], [9.696, 10.204, 11.986], [6.91, 5.56, 3.829], [7.705, 1.3, 5.346]]}}, "run_times": ["melt and quench on a learned NEP in LAMMPS, and an anneal on PET-MAD-S 1.6, 6 runs (100 atoms): 1,228 to 1,309 s each on 4 vCPUs (AMD EPYC).", "r²SCAN+rVV10 relaxation in VASP, 6 runs (100 atoms): 443 to 1,121 s each on 16 vCPUs (AMD EPYC, Intel Xeon).", "r²SCAN response to a field in VASP, with no result, 2 runs: 130 to 3,822 s each on 16 vCPUs (AMD EPYC, Intel Xeon).", "r²SCAN+rVV10 elastic constants in VASP, 6 runs (100 atoms): 676 to 1,178 s each on 16 vCPUs (AMD EPYC, Intel Xeon).", "HSE06 levels in VASP, 4 runs (100 atoms): 164 to 248 s each on 16 vCPUs (AMD EPYC, Intel Xeon).", "r²SCAN optical spectrum in VASP, 4 runs (100 atoms): 377 to 651 s each on 16 vCPUs (AMD EPYC, Intel Xeon).", "r²SCAN response to a field in VASP, 2 runs (100 atoms): 3,692 to 4,133 s each on 16 vCPUs (AMD EPYC).", "r²SCAN+rVV10 force constants in VASP, 2 runs (100 atoms): 469 to 516 s each on 16 vCPUs (Intel Xeon)."]}